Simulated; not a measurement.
{"what": "One Xe atom of 6.8 eV hits bare Pt(111), at 30° from the normal, as an ion from a plasma would", "aimed_at": "point 10 of an evenly scattered sequence, travelling at 179° from the x axis", "series": "Other records change one of the energy, the projectile, the angle, the aim and the surface.", "method": "Born–Oppenheimer dynamics on r²SCAN forces from plane-wave PAW DFT in VASP, at a cutoff of 400 eV, with the PAW files Pt and Xe_GW, the Γ point, Gaussian smearing of 0.2 eV and no dipole correction. Our script moved the atoms by velocity Verlet, with a varying time step. The slab was relaxed in r²SCAN, to forces of 0.02 eV/Å, and starts at rest, with no thermal or zero-point motion. The Xe arrives as a neutral atom with 6.8 eV far from the surface, and stands for an ion that has been neutralised on its way in. The atoms at the slab's back are on weak springs, with friction and a mass of at least 16 daltons, so that they take up the shock as a deep solid would. Atoms over 5.5 Å to the side of the first contact have a weaker friction, which takes up what would have spread sideways, unless the projectile has touched them or they're off their sites. Spin-polarised states are tried as atoms come loose, but only for H and for those with two or more unpaired electrons when free, and not always for fast ones, which can be taken out from 1 Å beyond a bond's length. If a trial's state is lower, and the atom or group that gains the moment is loose, that gets the difference back as motion, having been pulled back by too high a state. Otherwise the difference is lost. Whatever comes clear of the slab is taken out of the cell, and its energy is corrected for the rest of its way by calculating it and the slab apart. The run ends 60 fs after the last atom had 1 eV or was on its way out, or at a limit of time or steps. It goes on for up to 510 fs after the hardest collision while a halogen, or a projectile heavier than He, is driven in and most of the energy is potential, since it may then rebound. If a bond has changed, an atom other than H is over 2 Å from its place, or the slab has gained or lost an atom, it's then relaxed with its back held, which is a sudden quench.", "surface": "The slab was cut from the bulk crystal, with 5 atomic layers. The lowest 2 are held at the bulk's places. For this impact it was repeated sideways, to 2.33 times the area. The cell is Pt₁₄₀, over 187 Å², and 9.0 Å thick. Here only 28 atoms count as its back, and the rest are free.", "known_errors": "This is one trajectory, and no yield or mean. The first collision changes smoothly with the aim and the energy, but what leaves and what damage stays can change wholly with a shift of a few tenths of an Å, as a real surface's vibrations would bring. The surface is undamaged, where one under a plasma is soon disordered. The electrons stay in their ground state, so an ion's neutralisation energy and any heating of the electrons are left out. The usual cells' sizes and frictions were tested with the learned potential NEP89 and a ZBL repulsion, on 780 impacts of Ar at 25 to 75 eV on 13 surfaces, against cells of about 800 to 1,500 atoms, which for the amorphous ones were wider but no deeper. The projectile's fate was the same in 97%, and the energy that it kept differed by a mean 0.4% of the impact's. Where either cell lost an atom off its top, both lost as many in about 70%. The counts of broken bonds differed by 28% of their mean. In r²SCAN this method passed our check against measured scattering and trapping of noble gases on Pt and W, which doesn't test damage or sputtering. For Xe of 4 to 14 eV on Pt(111), the 89 of 96 trajectories that left at the measured angles lost a mean 47% of their energy, against 53% measured at 800 K (Rettner, Barker and Bethune, Phys. Rev. Lett. 67, 2183 (1991), read off a later replot). Their mean error was 11% of the loss, and 34% of its larger changes, of which 94% had the right sign. That met the mark that we had set beforehand. Of He atoms of 8, 15 and 25 eV on W(100), in a narrower cell of 64 atoms with the c(2×2) reconstruction, 0 of 32, 4 of 32, 9 of 32 weren't reflected, which a thin slab and a short run overstate, against 1%, 6%, 20% measured (van Gorkum and Kornelsen, Radiat. Eff. 52, 25 (1980)). That met the mark that we had set beforehand.", "depths": "Depths count down from the host's top, which is the highest atom of its own elements in the slab at rest, outside any loose molecule, and are negative above that. Bonds are judged by distance.", "first_atoms_near_the_line_of_flight_in_r²SCAN": [{"atom": "Pt", "depth_Å": 0.0, "off_the_line_by_Å": 1.0, "bonded_to": "9 Pt", "its_shortest_bond_Å": 2.77, "Bader_charge_e": -0.05}, {"atom": "Pt", "depth_Å": 0.0, "off_the_line_by_Å": 1.9, "bonded_to": "9 Pt", "its_shortest_bond_Å": 2.77, "Bader_charge_e": -0.05}, {"atom": "Pt", "depth_Å": 0.0, "off_the_line_by_Å": 1.75, "bonded_to": "9 Pt", "its_shortest_bond_Å": 2.77, "Bader_charge_e": -0.05}, {"atom": "Pt", "depth_Å": 2.33, "off_the_line_by_Å": 1.0, "bonded_to": "12 Pt", "its_shortest_bond_Å": 2.78, "Bader_charge_e": 0.04}], "outcome_in_r²SCAN": "The Xe is reflected, and keeps 2.05 eV (30.1% of its energy). Nothing else leaves within 406 fs. No bond is left broken or new.", "the_trajectory_in_r²SCAN": {"fs": 406, "steps": 77, "the_projectile's_greatest_depth_Å": -1.67, "its_closest_approaches_Å": {"Pt": 2.13}, "what_came_clear": [{"what": "Xe", "through": "the top", "clear_after_fs": 346, "kinetic_energy_far_away_eV": 2.05, "degrees_from_the_normal": 41, "turned_by_degrees": 114, "cost_of_the_rest_of_its_way_when_taken_out_eV": 0.04}], "greatest_kinetic_energy_of_one_of_the_slab's_atoms_eV": {"Pt": {"in_the_trajectory": 2.35, "from_a_head-on_collision_of_two_free_atoms": 6.54}}, "where_the_energy_is_at_the_end_eV": {"the_motion_of_all_that_left": 2.05, "the_motion_of_all_that_stayed": 1.82, "potential_energy": 1.36, "taken_up_by_friction": 1.56, "lost_by_the_total's_error": 0.0}, "some_steps": {"columns": ["fs", "the projectile's depth, Å", "its kinetic energy, eV", "its nearest atom, Å", "the slab's kinetic energy, eV", "the potential energy, eV"], "rows": [[1.3, -4.41, 6.86, "Pt 4.44", 0.0, -0.06], [24.0, -3.78, 6.91, "Pt 3.86", 0.0, -0.1], [44.4, -3.21, 6.9, "Pt 3.39", 0.0, -0.1], [64.9, -2.65, 6.6, "Pt 3.00", 0.0, 0.2], [86.4, -2.1, 5.37, "Pt 2.43", 0.06, 1.37], [107.2, -1.73, 1.99, "Pt 2.13", 1.0, 3.84], [118.4, -1.67, 1.27, "Pt 2.22", 2.31, 3.21], [160.4, -1.96, 1.85, "Pt 2.69", 2.04, 2.91], [196.4, -2.41, 2.12, "Pt 3.06", 1.81, 2.84], [232.4, -2.9, 2.19, "Pt 3.46", 1.75, 2.72], [304.4, -3.9, 2.13, "Pt 4.34", 1.7, 2.26], [340.4, -4.38, 2.1, "Pt 4.76", 2.16, 1.59], [382.4, null, null, null, 2.33, 1.08]]}}, "the_hardest_collision": {"about": "The step with the greatest force on the projectile, before anything had left. Its potential energy counts from the slab at rest and the projectile far away, and is a single point in each method on r²SCAN's structures. ", "fs": 107.2, "depth_Å": -1.73, "nearest_atom": "Pt", "distance_Å": 2.13, "r²SCAN_force_eV_per_Å": 13.4, "the_projectile's_kinetic_energy_eV": 1.99, "potential_energy_eV": {"r²SCAN": 3.84, "r²SCAN+rVV10": 3.5, "PBEsol": 3.19, "RPBE": 4.74}, "the_methods'_spread": "1.55 eV, which is 23% of the impact's energy"}, "starting_structure": {"about": "36 atoms at and beneath the first contact, relaxed in r²SCAN. All places are in Cartesian Å, with x and y from the aim, and z from the host's top. The line of flight crosses x = y = 0 at z = 2.00.", "cell": [[14.422, 2.776, 0.0], [-9.615, 11.102, 0.0], [0.0, 0.0, 23.0]], "atoms": ["Pt -0.69 0.93 0.00", "Pt -0.70 -1.84 0.00", "Pt 1.71 -3.23 0.00", "Pt 4.11 0.93 0.00", "Pt -3.10 -0.45 0.00", "Pt -3.10 2.32 0.00", "Pt 4.11 3.71 0.00", "Pt 1.71 5.10 0.00", "Pt 4.11 -4.62 0.00", "Pt 1.71 -0.45 0.00", "Pt 1.71 2.32 0.00", "Pt -0.70 3.71 0.00", "Pt 4.11 -1.84 0.00", "Pt -0.70 -4.62 0.00", "Pt -3.10 -3.23 0.00", "Pt 0.91 0.94 -2.33", "Pt 0.91 -1.84 -2.33", "Pt -1.50 -0.45 -2.33", "Pt 3.31 -0.45 -2.33", "Pt -1.50 2.32 -2.33", "Pt 3.31 2.32 -2.33", "Pt 0.91 3.71 -2.33", "Pt -1.49 -3.23 -2.33", "Pt 3.31 -3.23 -2.33", "Pt -3.90 0.93 -2.33", "Pt 0.91 -4.62 -2.33", "Pt -3.90 -1.84 -2.33", "Pt 5.72 0.94 -2.33", "Pt 5.72 -1.84 -2.33", "Pt 0.11 -0.45 -4.62", "Pt 2.51 0.94 -4.62", "Pt 0.11 2.33 -4.62", "Pt 2.51 -1.84 -4.62", "Pt -2.30 0.94 -4.62", "Pt 0.11 -3.23 -4.62", "Pt -2.30 -1.84 -4.62"]}, "run_times": ["r²SCAN relaxation in VASP (140 atoms): 4,048 s on 32 vCPUs (AMD EPYC).", "single points of a free atom or molecule in VASP, in several spin states (r²SCAN) (1 atoms): 139 s on 16 vCPUs (AMD EPYC).", "a leg of a r²SCAN trajectory in VASP, 2 runs (141 atoms): 10,191 to 12,289 s each on 32 vCPUs (AMD EPYC).", "single points in VASP (r²SCAN, r²SCAN+rVV10, PBEsol, RPBE), 2 runs (140 to 141 atoms): 1,139 to 1,493 s each on 32 vCPUs (AMD EPYC, Intel Xeon).", "single points of a free atom or molecule in VASP, in several spin states (r²SCAN, r²SCAN+rVV10, PBEsol, RPBE) (1 atoms): 111 s on 16 vCPUs (AMD EPYC).", "r²SCAN single point in VASP, with Bader's charges by critic2 (140 atoms): 1,088 s on 32 vCPUs (Intel Xeon)."]}